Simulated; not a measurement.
{"formula": "Y8Sn3Te4Se", "space_group": "R-3m", "property": "electric field gradients and quadrupole couplings", "method": {"name": "r²SCAN+rVV10", "program": "dft", "known_error": "In our tests on 74 crystals, 83 quadrupole couplings of various elements lay typically 10% from the measured ones, and within 25% four times in five, though small ones can be far off."}, "notes": ["The gradients are for atoms at rest. Vzz is the tensor's principal value of largest size. A site's number counts its element's sites in the structure's order.", "Spin–orbit coupling is left out, which can move the gradients at and beside Sn and Te. In our tests it moved some heavy elements' by next to nothing, and Bi's in Bi₂Se₃ by over half."], "caution": "Some of these results are doubtful; see the notes after them.", "structure": {"cell": {"a": 8.666, "c": 21.366}, "sites": [["Y", "6c", 0, 0, 0.2456], ["Y", "18h", 0.1665, 0.8335, 0.5774], ["Sn", "9d", 0.5, 0, 0.5], ["Te", "3a", 0, 0, 0], ["Te", "9e", 0.5, 0, 0], ["Se", "3b", 0, 0, 0.5]], "relaxed_in": "r²SCAN+rVV10", "starting_structure": "a calculated one from the Alexandria database"}, "values": {"sites": {"Y1": {"Vzz_1e21_V_per_m2": 0.43, "asymmetry": 0.0}, "Y2": {"Vzz_1e21_V_per_m2": 4.55, "asymmetry": 0.18}, "Sn": {"Vzz_1e21_V_per_m2": 0.96, "asymmetry": 0.69}, "Te1": {"Vzz_1e21_V_per_m2": -2.02, "asymmetry": 0.0}, "Te2": {"Vzz_1e21_V_per_m2": 4.0, "asymmetry": 0.8}, "Se": {"Vzz_1e21_V_per_m2": 2.04, "asymmetry": 0.0, "Vzz_axis": "along c"}}}, "ground_state": {"method": "r²SCAN+rVV10", "program": "dft", "energy_above_hull_meV_per_atom": 7, "magnetic_order": "none"}, "notes_on_the_results": {"notes": ["By Löwdin's projections, Se's p orbital along the axis of Vzz holds 1.58 electrons, and the two across it 1.58 each on average. These counts move charge from anions to cations, so they compare only between sites with like neighbours, and to about 0.03 electron. In our tests an imbalance of under 0.2 electron followed the gradient poorly.", "At Y1, Y2, Sn, Te1 and Te2, a coarser mesh of k-points may change the gradient by up to a quarter, or by 0.04 × 10²¹ V/m² where it is small.", "Where the asymmetry is near 1, Vzz's sign and axis say little."]}, "run_times": {"this_property": ["r²SCAN+rVV10 single point with electric field gradients, 2 runs (16 atoms): 18 s (6×6×6 k-mesh) and 26 s (432 k-points) on 16 vCPUs (AMD EPYC).", "r²SCAN+rVV10 single point (16 atoms, 8×8×8 k-mesh): 30 s on 16 vCPUs (AMD EPYC).", "Together these used 20 vCPU-minutes."]}}